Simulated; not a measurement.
{"formula": "CaRhIr2Ga4", "space_group": "R-3m", "property": "Mössbauer parameters", "of": {"nucleus": "193Ir"}, "method": {"name": "r²SCAN", "program": "dft", "known_error": "These runs use's own PAW data, which differ from the ground state's."}, "notes": ["Spin–orbit coupling is left out, which can move the gradients at and beside Ir. In our tests it moved some heavy elements' by next to nothing, and Bi's in Bi₂Se₃ by over half."], "values": {"sites": {"Ir": {"isomer_shift_mm_per_s": -0.2, "quadrupole_splitting_mm_per_s": 0.19, "Vzz_1e21_V_per_m2": 1.26, "asymmetry": 0, "Vzz_axis": "along c (towards a neighbouring Ga)"}}}, "structure": {"cell": {"a": 4.205, "c": 26.245}, "sites": [["Ca", "3a", 0, 0, 0], ["Rh", "3b", 0, 0, 0.5], ["Ir", "6c", 0, 0, 0.236], ["Ga", "6c", 0, 0, 0.1324], ["Ga", "6c", 0, 0, 0.4032]], "relaxed_in": "r²SCAN", "starting_structure": "a calculated one from the Alexandria database"}, "ground_state": {"method": "r²SCAN", "program": "dft", "energy_above_hull_meV_per_atom": 52, "magnetic_order": "none"}, "notes_on_the_results": {"notes": ["The parameters are for atoms at rest. Velocities are for the γ ray of 73 keV. The splitting has the sign of eQVzz, for the ground level's tabulated quadrupole moment Q of +751 mb (Stone, IAEA, INDC(NDS)-0833, 2021).", "At Ir, a coarser mesh of k-points changes the quadrupole splitting by 0.02 mm/s.", "By Löwdin's projections in the DFT code, Ir's d orbitals hold 8.13 electrons, and dxy + dx²−y² − (dxz + dyz)/2 − dz² is −0.01, with z along the axis of Vzz. These counts move charge from anions to cations, so they compare only between sites with like neighbours, and to about 0.03 electron. A positive imbalance makes Vzz more positive, but uneven p orbitals, which aren't counted, often outweigh it.", "The isomer shift is against Ir metal, from the density at the nucleus by a straight line that is fitted to the measured shifts of 7 sites. So few sites make the known error itself unsure, and five of them are complex ions, which we calculated in salts of our own choice."]}, "run_times": {"this_property": ["r²SCAN single point with electric field gradients (8 atoms, 3,200 k-points): 2.4 min on 4 vCPUs (Intel Xeon).", "r²SCAN single point with electric field gradients on a coarser k-mesh as a check (8 atoms, 1,350 k-points): 25 s on 4 vCPUs (Intel Xeon).", "r²SCAN single point (8 atoms, 722 k-points): 40 s on 4 vCPUs (Intel Xeon).", "Together these used 14 vCPU-minutes."]}}